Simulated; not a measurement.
{"formula": "KCuAm2Se4", "space_group": "Cmcm", "property": "relaxed structure and formation energy", "method": {"name": "r²SCAN+rVV10", "program": "dft", "known_error": "On compounds of Pa to Cm in our tests, with or without rVV10, it missed over 50 measured formation enthalpies by 0.07 to 0.08 eV per atom and 147 volumes by 2.2% on average."}, "notes": ["DFT took every step of the relaxation. No distortion of lower symmetry was looked for, except any that an order of spins or orbitals brings, so the crystal may be unstable against one.", "The values with spin–orbit coupling rest on a further run, with no atom moved and the spins started along c. All the others leave it out. With Pa to Cm we haven't tested the coupling's effect on the formation energy against measurement, and it can differ much between functionals and between programs.", "The hull is built from a list of measured and predicted phases of these elements, in the same method. Most of those were relaxed by a learned potential and then loosely by DFT, which in a few left the potential's cell as it was.", "In our tests the cohesive energies of 22 transition metals missed by 0.4 eV per atom on average, and a compound carries its elements' errors in proportion.", "In our tests the cohesive energies of Th to Cm missed by up to 1 eV per atom.", "The density takes Am's mass number as 243.", "The states at the Fermi level are averaged over about 0.1 eV.", "A label such as Se1 counts that element's sites, in the structure's order.", "Our list of phases has no other structure of this formula, so none was compared.", "Nearly all the compounds of Am from which the hull is built are copies of like elements' compounds, so a missing competing phase is likelier than usual.", "A partly filled 5f shell has several states in r²SCAN, and a calculation can end in one that is up to 0.1 eV per atom above the lowest, with another gap and another ranking of the magnetic orders. In our tests against measurement, r²SCAN bound trivalent americium too weakly, by about 0.8 eV for each Am atom, and tetravalent by 0.4. So it can make americium divalent where it really isn't.", "The moments on americium are the spins alone, without the orbital moment. In trivalent americium, the usual kind, the orbital moment cancels the spin, so americium may really have no moment.", "Americium has no stable isotope, so this crystal is radioactive.", "r²SCAN puts the filled 5f levels of americium too high and the empty ones too low, which can close a gap, and then makes its magnetic order unreliable.", "r²SCAN+rVV10 can give a metal moments that are too large, or that the real one lacks, and can choose the wrong order."], "caution": "Some of these results are doubtful; see the notes after them.", "values": {"formation_energy_eV_per_atom": -1.528, "energy_above_hull_meV_per_atom": 0, "cohesive_energy_eV_per_atom": 4.17, "band_gap_eV": 0.0, "states_at_fermi_level_per_eV_per_atom": 0.64, "unenhanced_sommerfeld_coefficient_mJ_per_K2_per_mol_of_atoms": 1.5, "density_g_per_cm3": 7.12, "volume_Å3_per_atom": 26.37, "magnetic_order": "ferromagnetic", "kind_of_order_is_decided_in_this_method": true, "net_moment_μB_per_formula_unit": 12.0, "formation_energy_with_spin_orbit_eV_per_atom": -1.548, "band_gap_with_spin_orbit_eV": 0.0, "states_at_fermi_level_with_spin_orbit_per_eV_per_atom": 0.89, "dimensions_of_bonding": 3, "is_polar": false, "nearest_neighbours_Å": {"Cu–Se": 2.43, "Am–Se": 2.87, "K–Se": 3.25}, "neighbours": {"K": "8 Se (2 at 3.25, 4 at 3.35 and 2 at 3.89 Å) and 3 Cu (1 at 3.80 and 2 at 3.89 Å) [1 more Se at 4.58 Å]", "Cu": "4 Se (2 at 2.43 and 2 at 2.45 Å) [CuSe₄ tetrahedron, angles 105 to 116°]", "Am": "6 Se at 2.87 to 2.95 Å [AmSe₆ octahedron, angles 86 to 94°]", "Se1": "4 Am at 2.95 Å and 2 K at 3.89 Å", "Se2": "2 Cu at 2.45 Å (116° apart), 2 Am at 2.87 Å and 2 K at 3.25 Å", "Se3": "1 Cu at 2.43 Å, 3 Am (2 at 2.89 and 1 at 2.90 Å) and 2 K at 3.35 Å"}, "shortest_distances_of_other_pairs_Å": {"Cu–Am": 3.44}, "lowest_mixture_of_other_formulas": [{"formula": "Am3Se4", "space_group": "I-43d", "share_of_atoms": 0.438, "formation_energy_eV_per_atom": -2.002, "structure_is_by_analogy": true}, {"formula": "KCu2Se2", "space_group": "I4/mmm", "share_of_atoms": 0.312, "formation_energy_eV_per_atom": -0.643, "structure_is_from": "the Materials Project"}, {"formula": "KAmSe2", "space_group": "R-3m", "share_of_atoms": 0.25, "formation_energy_eV_per_atom": -1.777, "structure_is_by_analogy": true}], "energy_above_that_mixture_meV_per_atom": -7}, "structure": {"cell": {"a": 4.162, "b": 14.169, "c": 14.31}, "sites": [["K", "4c", 0, 0.1087, 0.25], ["Cu", "4c", 0, 0.8404, 0.25], ["Am", "8f", 0, 0.3657, 0.0604], ["Se", "4a", 0, 0, 0], ["Se", "4c", 0, 0.4322, 0.25], ["Se", "8f", 0, 0.2646, 0.6157]], "relaxed_in": "r²SCAN+rVV10", "before_relaxation": {"source": "a guess, made by putting other elements into another crystal's structure, with its cell estimated from like compounds, by learned potentials and a fit to DFT's volumes", "space_group": "Cmcm", "cell": {"a": 4.188, "b": 14.278, "c": 14.493}, "sites": [["K", "4c", 0, 0.1113, 0.25], ["Cu", "4c", 0, 0.8401, 0.25], ["Am", "8f", 0, 0.3656, 0.0645], ["Se", "4a", 0, 0, 0], ["Se", "4c", 0, 0.4346, 0.25], ["Se", "8f", 0, 0.2648, 0.6139]]}}, "notes_on_the_results": {"notes": ["Through its 4 Se, Cu shares edges with 4 Am, and corners with 2 Cu (Cu–Se–Cu 116°) and 2 Am. Through its 6 Se, Am shares edges with 2 Cu and 5 Am, and corners with 1 Cu and 3 Am (Am–Se–Am 142 to 180°). That count leaves out K.", "The formation energy is relative to bcc K, fcc Cu, double hcp Am (antiferromagnetic in r²SCAN+rVV10, unlike the real metal) and trigonal Se.", "The relaxed crystal is itself among the listed phases, one built by analogy with a form of KGd₂CuSe₄.", "Spin–orbit coupling's change in the states at the Fermi level is so large that it may come from a sharp peak in the density of states, and is then unreliable."]}, "run_times": {"relaxation_and_ground_state": ["r²SCAN+rVV10 single point (16 atoms, 24 k-points, spin-polarised): 3.1 min on 4 vCPUs (Intel Xeon).", "r²SCAN+rVV10 single point, 17 runs (spin-polarised): from 62 s (16 atoms, 80 k-points, light settings) to 5.1 min (16 atoms, 240 k-points) on 16 vCPUs (Intel Xeon), summing to 37 min.", "r²SCAN+rVV10 relaxation, 3 runs (16 atoms, 96 k-points, spin-polarised): from 5.7 min to 7.3 min (both of those: 5 steps) on 16 vCPUs (Intel Xeon), summing to 20 min.", "r²SCAN+rVV10 single point with band energies, 2 runs (16 atoms, 240 k-points, spin-polarised): 3.5 min (bands at 8 k-points) and 4.4 min (bands at 130 k-points) on 16 vCPUs (Intel Xeon).", "r²SCAN+rVV10 single point with density of states (16 atoms, 40 k-points, 320-point k-mesh for the density of states, spin-polarised): 2.3 min on 16 vCPUs (Intel Xeon).", "r²SCAN+rVV10+SOC single point with density of states (16 atoms, 40 k-points, 320-point k-mesh for the density of states): 15 min on 16 vCPUs (Intel Xeon).", "Together these used 22 vCPU-hours."]}}